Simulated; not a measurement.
{"step": "MoO2F2* → MoOF2* + O*", "face": "Mo(111)", "about": "Part of a network of reactions for the thermal atomic layer deposition of Mo on itself. The slab was cut from the crystal at rev-vdW-DF2's lattice (a = 3.149 Å), and is 9.7 Å thick, with its lowest 50% of atoms held. In rev-vdW-DF2 its surface energy is 8% above that of the lowest face that was tried, (110). In rev-vdW-DF2's tests of this slab with Cl, CO and an adatom, a finer k-mesh than the energies' moved an energy of adsorption by up to 0.03 eV (1.5%), a wider cell (where the site was the same) by 0.010 eV (0.6%), and more held layers by 0.06 eV (3.7%), where the percentages are of those energies' mean size.", "method": "Plane-wave PAW DFT in our DFT code. rev-vdW-DF2 made the structures and vibrations, from starts that learned potentials proposed, and r²SCAN+rVV10, optB88-vdW and RPBE are single points on those structures. optB88-vdW is close kin to rev-vdW-DF2, so their agreement shows little, and RPBE has no dispersion, so it binds large fragments too weakly. A star marks what is adsorbed. Each fragment is alone in its cell on a clean face, where a film that grows is crowded and rough. Energies are electronic, with no zero-point energy unless they say so. The slab is Mo84, with its lowest 42 atoms held, in a cell of 1.20 nm² by 25 Å, with a dipole correction. Its k-mesh is 2×2 shifted for structures and 3×3 shifted for energies, which are extrapolated from a Gaussian smearing of 0.2 eV. Each energy had a search for lower electronic states. rev-vdW-DF2's also tested for a magnet, and the other methods have spin only where it found one. Wavenumbers are with the slab held still, so by the reduced mass the stretch of a bond to one of its atoms is too low, by up to about half where that atom is much the lighter. Reactants and products are each at their lowest found, and apart, from runs that aren't among those timed here. For a metal complex that any cycle doses, a whole silane, H2, O2, O3 and N2O, that is only among the forms in which it lands from the gas. Free molecules and solids were relaxed in rev-vdW-DF2 too, in cells and meshes of their own, and each method has one cutoff for them and the slab. Atoms count as bonded within 1.22 times the sum of their covalent radii plus 0.1 Å, and hollows of different stacking aren't told apart.", "search": "The learned potential PET-MAD began 18 scans and 40 guesses with the bonds half made, and refined the lowest, which it also tried at 24 other places. Another learned potential climbed from 32 copies of the lowest tops. DFT tried 2 of the lowest paths, and a lower one may exist. Moves between sites and conformers are taken to be faster than the step. One calculator jumped between all these structures, which is the likely cause of any warning on its trajectory's energy.", "known_errors": ["Against 15 barriers of small molecules on Ru, Rh, Ir and NiAl, derived from measurements (three are those of functionals that match molecular beams, one of them RPBE), the mean absolute error was 0.41 eV (46% of the mean size) in rev-vdW-DF2, 0.50 (55%) in r²SCAN+rVV10, 0.35 (39%) in optB88-vdW and 0.16 (18%) in RPBE. On average rev-vdW-DF2 put the 7 from the gas 0.56 eV (77%) too low, the 5 splittings on the surface 0.29 eV (31%) too low and the 3 recombinations 0.28 eV (22%) too high. In rev-vdW-DF2, 29 differences between them of over 0.2 eV (0.87 on average) were 58% off, and 86% had the right sign. So rev-vdW-DF2 missed our pass mark (0.2 eV and 25%, with differences under 50% off and 85% right in sign). RPBE met it. Trends between faces are barely tested. No measured case had a halogen, a precursor or a large ligand, or was on Mo or a silicide.", "In all 26 whole reactions that were checked against tabulated enthalpies (of metal halides, carbonyls and RuO₄), all four methods put the way from the gaseous precursor to the film too far uphill, by a mean 1.6 to 1.9 eV a molecule (47% to 57% of the mean size). Their spread doesn't show this error, and how it's shared among the steps is unknown.", "A random 162 steps were searched again on PET-MAD alone, about three times as hard and from another seed. In rev-vdW-DF2 its top was over 0.1 eV lower (about 14% of a typical barrier) in 24, and that much higher in 11. Only 10 of the lower ones were converged saddles that lead to the products, and those were at most 0.5 eV lower.", "As a test of the program alone, VASP made r²SCAN+rVV10 single points on the same structures for 1099 steps of smaller fragments without spin. Its barriers differed from our DFT code's by a mean 0.004 eV (0.6% of their mean size), and by at most 0.03."], "outcome": "The top is a saddle that was converged on DFT's forces, with a negative curvature along its mode. DFT relaxations from its two sides gave the structures before and after it. Those could stop at 0.05 eV/Å, so either may be a shelf and no true minimum.", "top_above_the_reactants_eV": {"rev-vdW-DF2": 0.71, "r²SCAN+rVV10": 0.8, "optB88-vdW": 0.69, "RPBE": 0.61, "range": "0.19 eV, 27% of their mean size (0.11 eV without RPBE)"}, "top_above_the_free_molecule_eV": {"rev-vdW-DF2": -4.78, "r²SCAN+rVV10": -5.41, "optB88-vdW": -4.77, "RPBE": -3.24, "range": "2.17 eV, 48% of their mean size (0.64 eV without RPBE)", "signs": "agree"}, "reaction_energy_eV": {"rev-vdW-DF2": -0.03, "r²SCAN+rVV10": -0.02, "optB88-vdW": -0.02, "RPBE": 0.0, "range": "0.03 eV, of values near zero (0.01 eV without RPBE)", "signs": "too near zero to tell"}, "rates": {"about": "By transition-state theory, at kT/h over the highest in free energy of the top and the two sides, with no tunnelling, diffusion or count of equivalent paths. Where two fragments meet, a constant is per site, and is to be multiplied by both coverages. The adsorbate's atoms vibrate harmonically on a rigid slab, with imaginary modes and those under 50 cm⁻¹ raised to that, which understates the entropy of what is loosely bound.", "°C": [200, 300, 400], "forward": {"rev-vdW-DF2_zero_point_change_to_the_top_eV": -0.03, "rev-vdW-DF2_prefactor_over_the_top_at_300_°C_per_s": "1.1e+13", "log10_rate_constant_per_s": {"rev-vdW-DF2": [5.8, 7.1, 8.0], "r²SCAN+rVV10": [4.9, 6.3, 7.4], "optB88-vdW": [6.0, 7.2, 8.1], "RPBE": [6.8, 8.0, 8.8], "range": [1.9, 1.7, 1.4], "range_without_RPBE": [1.1, 0.9, 0.7]}}, "backward": {"rev-vdW-DF2_zero_point_change_to_the_top_eV": -0.01, "rev-vdW-DF2_prefactor_over_the_top_at_300_°C_per_s": "5.2e+12", "log10_rate_constant_per_s": {"rev-vdW-DF2": [4.9, 6.3, 7.3], "r²SCAN+rVV10": [4.1, 5.7, 6.7], "optB88-vdW": [5.3, 6.6, 7.5], "RPBE": [6.3, 7.5, 8.3], "range": [2.2, 1.8, 1.6], "range_without_RPBE": [1.2, 0.9, 0.8]}}, "from_the_gas": {"about": "Of an ideal gas that is trapped at every collision, and then either leaves or takes this step, on 15 sites a nm².", "collisions_per_site_and_s_at_10_Pa": [6300.0, 5700.0, 5300.0], "log10_chance_per_collision": {"rev-vdW-DF2": [0.0, 0.0, 0.0], "r²SCAN+rVV10": [0.0, 0.0, 0.0], "optB88-vdW": [0.0, 0.0, 0.0], "RPBE": [0.0, 0.0, 0.0], "range": [0.0, 0.0, 0.0], "range_without_RPBE": [0.0, 0.0, 0.0]}}}, "in_rev-vdW-DF2": {"apart": {"MoO2F2*": "Mo to 7 Mo; F to 1 Mo (×2); O to 2 Mo (×2)", "MoOF2*": "Mo to 7 Mo; F to 1 Mo (×2); O to 2 Mo", "O*": "O to 4 Mo"}, "along_the_path": {"before": {"eV_against_the_top_on_the_structures_mesh": -0.7, "parting_Mo1–O5_Å": 1.99, "bonded": "Mo to 7 Mo; F to 1 Mo (×2); O to 2 Mo (×2)"}, "top": {"eV_against_the_top_on_the_structures_mesh": 0.0, "parting_Mo1–O5_Å": 2.77, "bonded": "Mo to 7 Mo; F to 1 Mo (×2); O to 2 Mo (×2)"}, "after": {"eV_against_the_top_on_the_structures_mesh": -0.75, "parting_Mo1–O5_Å": 3.75, "bonded": "Mo to 7 Mo; F to 1 Mo (×2); O to 2 Mo; O to 4 Mo"}}, "at_the_top": {"bonds_to_the_slab_Å": {"Mo1–Mo(s)": [2.51, 2.68, 2.73, 2.87, 3.02, 3.12, 3.14], "F2–Mo(s)": [2.07], "F3–Mo(s)": [2.1], "O4–Mo(s)": [2.04, 2.06], "O5–Mo(s)": [1.99, 2.0]}, "own_bonds_Å": {"Mo1–F2": 2.15, "Mo1–F3": 2.08, "Mo1–O4": 2.0}, "bader_charge_e": -2.44, "bader_charges_e": {"Mo1": 1.01, "F2": -0.68, "F3": -0.69, "O4": -1.05, "O5": -1.03}, "work_function_eV": {"clean": 4.27, "with_it": 4.73}, "d_band_centre_of_the_bonded_atoms_when_clean_eV": -0.17, "largest_move_of_a_slab_atom_Å": 0.24, "wavenumbers_cm-1": "167i 107 115 151 161 187 252 288 296 372 384 421 449 519 533", "structure_Å": "Mo1 0.00 0.00 1.00; F2 -0.50 1.79 2.09; F3 1.81 -0.14 2.00; O4 -1.96 -0.36 1.19; O5 0.11 -2.76 1.15; Mo(s) 0.09 -0.05 -1.51; Mo(s) 0.98 -2.49 -0.64; Mo(s) 1.77 1.91 -0.72; Mo(s) -2.50 0.47 -0.62; Mo(s) 2.69 -0.47 0.13; Mo(s) -1.50 -2.08 0.20; Mo(s) -0.67 2.51 0.16"}}, "run_times": ["a search for a fragment's poses with the learned potential PET-MAD (89 atoms): 1,261 s on 16 vCPUs (Intel Xeon).", "a search for a step's saddles with the learned potential PET-MAD (89 atoms): 971 s on 16 vCPUs (AMD EPYC).", "rev-vdW-DF2 search for a saddle and its ends in our DFT code, with the learned potential PET-MAD choosing the steps (89 atoms): 1,129 s on 16 vCPUs (AMD EPYC).", "rev-vdW-DF2 relaxation of a slab in our DFT code (84 atoms): 71 s on 16 vCPUs (Intel Xeon).", "rev-vdW-DF2 single point on a slab in our DFT code, with a search for lower electronic states, 3 runs (84 to 89 atoms): 55 to 929 s each on 16 vCPUs (AMD EPYC, Intel Xeon).", "r²SCAN+rVV10 single point on a slab in our DFT code, with a search for lower electronic states, 2 runs (84 to 89 atoms): 183 to 382 s each on 16 vCPUs (AMD EPYC, Intel Xeon).", "optB88-vdW single point on a slab in our DFT code, with a search for lower electronic states, 2 runs (84 to 89 atoms): 81 to 263 s each on 16 vCPUs (Intel Xeon).", "RPBE single point on a slab in our DFT code, with a search for lower electronic states, 2 runs (84 to 89 atoms): 57 to 168 s each on 16 vCPUs (AMD EPYC, Intel Xeon).", "searches for saddles and their ends with a learned potential, and not DFT (89 atoms): 25 s on one shared H100.", "rev-vdW-DF2 force constants of an adsorbate by finite differences in our DFT code (89 atoms): 478 s on 16 vCPUs (AMD EPYC)."]}